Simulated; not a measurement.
{"material": "amorphous Zn₀.₈Mg₀.₂O₁ on GaN", "family": "amorphous insulators on GaN and silicon carbide", "design": {"channel": "GaN", "host": "Zn", "guest": "Mg", "share": 0.2, "nitrogen": 0}, "what": "one cell of amorphous Zn₀.₈Mg₀.₂O₁", "formula": "Mg14Zn56O70", "method": "Quenched from the melt with the learned potential PET-MAD, which also gave the vibrations, and relaxed with its cell in r²SCAN (our DFT code). The gap with vibrations is from one snapshot, so its difference from the gap at rest is noisy. A gap is at Γ. It passes over one filled level for every 20 anions, and up to as many empty ones that are spread over fewer than ten atoms. The optical permittivity is from r²SCAN in VASP.", "check_against_measurements": {"summary": "Barriers for holes were compared with 18 photoemission values from three groups, mostly of simple oxides on GaN. A change of insulator within one group's values was 0.63 eV off, against 1.03 eV for predicting no change, but among the metal oxides alone it was hardly better than predicting no change. Barriers for electrons failed the same check (1.6 eV off, no better than no change), and oxynitrides, the interface's own dipole and the other properties are unchecked.", "properties": {"barrier for holes": {"bar": "missed, with an error in a change of 0.63 eV, where 0.5 was allowed and predicting no change gives 1.03", "least_change_taken_as_resolved": "0.65 eV"}}, "failed": {"barrier for electrons": "an error in a change of 1.63 eV, against a bar of 0.50 and 1.60 for predicting no change"}}, "known_limit": "Against 12 measured cases on GaN and SiC, ten of this method's conduction edges were within about 0.8 eV, as often high as low. MgO's was about 3 eV too low, and that of an oxide of Al and Ti 1.5 eV too high. So a change in the barrier for electrons between insulators was no better than predicting none.", "caveats": ["By our own rule, a cell is partly crystallised if its cations' strongest Bragg peak is over half a perfect crystal's. Glassy ones have 0.15 to 0.4 of it, and some lie between.", "The hybrid's gaps of these glasses can miss those of real films by about 2 eV either way. Silica's is 9.9 eV against a measured 8.9 (Afanas'ev and Stesmans, 2000), and MgO's barriers on GaN are 2.3 eV for holes and 0.1 for electrons, against a measured 1.2 and 2.8 (Supardan and colleagues, 2019)."], "quench_ps": 15.3, "partly_crystallised": false, "density_g_cm3": 4.909, "optical_permittivity_zz": 3.945, "gap_ev": {"r2scan": 1.505, "hse06": 2.697, "dielectric_dependent_pbe0": 3.453, "dielectric_dependent_pbe0_with_vibrations": 3.271}, "cations": {"Mg": {"anions_around": 4.786, "median_bond_angstrom": 2.023}, "Zn": {"anions_around": 3.982, "median_bond_angstrom": 1.977}}, "largest_force_left_ev_angstrom": 0.024, "structure_from_learned_potential": {"lattice_angstrom": [[12.016, 0.0, 0.0], [0.0, 12.016, 0.0], [0.0, 0.0, 12.016]], "sites_fractional": [["O", 0.8065, 0.6391, 0.5299], ["Zn", 0.5502, 0.7563, 0.0067], ["O", 0.9693, 0.4612, 0.0979], ["O", 0.6885, 0.3678, 0.0552], ["O", 0.9143, 0.8907, 0.3413], ["Mg", 0.9245, 0.447, 0.7992], ["Zn", 0.6999, 0.4796, 0.7874], ["Zn", 0.4402, 0.9882, 0.301], ["Zn", 0.5159, 0.5612, 0.8545], ["O", 0.0846, 0.4053, 0.8192], ["Zn", 0.431, 0.7431, 0.2063], ["Zn", 0.1127, 0.8611, 0.5665], ["O", 1.0, 0.3933, 0.5448], ["Mg", 0.3004, 0.6969, 0.8845], ["Zn", 0.5755, 0.8217, 0.4037], ["O", 0.6339, 0.6357, 0.9474], ["O", 0.9005, 0.1681, 0.6665], ["O", 0.2063, 0.4719, 0.5462], ["Mg", 0.8125, 0.6765, 0.9194], ["O", 0.6144, 0.1631, 0.0721], ["Zn", 0.124, 0.9932, 0.9268], ["Mg", 0.6204, 0.2709, 0.9361], ["Zn", 0.7549, 0.2553, 0.671], ["Zn", 0.5368, 0.5262, 0.2828], ["O", 0.3662, 0.9944, 0.8891], ["O", 0.4287, 0.3777, 0.6194], ["Zn", 0.6013, 0.3006, 0.1734], ["O", 0.5761, 0.5862, 0.698], ["O", 0.3971, 0.6402, 0.5374], ["Mg", 0.9793, 0.1674, 0.0602], ["Zn", 0.3848, 0.0446, 0.5571], ["Zn", 0.1005, 0.2583, 0.8797], ["O", 0.0058, 0.8106, 0.6798], ["O", 0.4722, 0.1975, 0.8971], ["O", 0.8179, 0.5013, 0.9107], ["Mg", 0.315, 0.5801, 0.0754], ["O", 0.0502, 0.0051, 0.5357], ["O", 0.173, 0.8357, 0.8743], ["Zn", 0.1175, 0.4132, 0.4261], ["O", 0.8315, 0.7645, 0.0783], ["O", 0.2156, 0.9969, 0.0649], ["Zn", 0.8654, 0.9152, 0.0296], ["O", 0.9975, 0.0079, 0.0401], ["Zn", 0.398, 0.2331, 0.2939], ["Zn", 0.6732, 0.5228, 0.0523], ["O", 0.8772, 0.2422, 0.1595], ["Zn", 0.1022, 0.766, 0.0099], ["Zn", 0.936, 0.4972, 0.26], ["O", 0.0875, 0.7991, 0.1624], ["Mg", 0.5036, 0.5155, 0.5619], ["Zn", 0.344, 0.9094, 0.0376], ["O", 0.5788, 0.7862, 0.164], ["O", 0.1529, 0.1129, 0.8138], ["O", 0.8484, 0.9791, 0.8631], ["O", 0.5999, 0.9787, 0.7505], ["O", 0.2636, 0.9625, 0.6257], ["Zn", 0.627, 0.1201, 0.411], ["O", 0.2502, 0.4358, 0.1289], ["Zn", 0.3225, 0.7545, 0.4401], ["O", 0.7152, 0.7642, 0.3516], ["Zn", 0.3002, 0.3203, 0.029], ["O", 0.7008, 0.179, 0.8161], ["Mg", 0.1499, 0.0819, 0.6472], ["O", 0.979, 0.6978, 0.9209], ["Zn", 0.8744, 0.1394, 0.8265], ["Zn", 0.2058, 0.16, 0.3965], ["Zn", 0.5377, 0.1237, 0.7673], ["Zn", 0.0954, 0.9545, 0.1684], ["O", 0.4865, 0.3651, 0.2641], ["O", 0.8005, 0.9151, 0.5779], ["Zn", 0.5115, 0.2398, 0.5889], ["O", 0.4047, 0.7824, 0.7851], ["O", 0.3646, 0.1025, 0.3885], ["Zn", 0.9497, 0.7598, 0.2231], ["Zn", 0.8566, 0.466, 0.5417], ["Zn", 0.3286, 0.439, 0.2699], ["O", 0.2742, 0.3252, 0.3745], ["O", 0.0381, 0.3753, 0.2977], ["Zn", 0.8903, 0.0443, 0.5619], ["Zn", 0.4658, 0.7277, 0.652], ["O", 0.6594, 0.2601, 0.5404], ["Zn", 0.9078, 0.6815, 0.6477], ["O", 0.9294, 0.2521, 0.9243], ["Zn", 0.0036, 0.0245, 0.3748], ["O", 0.5437, 0.065, 0.537], ["Zn", 0.8667, 0.8774, 0.7394], ["Zn", 0.217, 0.1353, 0.1456], ["Mg", 0.4619, 0.1169, 0.0418], ["Zn", 0.7228, 0.7177, 0.1856], ["Zn", 0.2456, 0.6204, 0.6003], ["O", 0.6021, 0.9086, 0.9649], ["O", 0.3784, 0.7509, 0.0403], ["O", 0.5713, 0.4008, 0.8422], ["O", 0.3586, 0.2097, 0.1335], ["Zn", 0.4294, 0.3474, 0.7913], ["O", 0.6761, 0.563, 0.2096], ["O", 0.8206, 0.425, 0.3834], ["O", 0.3935, 0.587, 0.2303], ["O", 0.1259, 0.0805, 0.2779], ["O", 0.5846, 0.7985, 0.5659], ["O", 0.3748, 0.5465, 0.9205], ["Mg", 0.747, 0.5891, 0.3717], ["Zn", 0.29, 0.3316, 0.5491], ["O", 0.4199, 0.8287, 0.347], ["Zn", 0.6713, 0.3598, 0.4105], ["Zn", 0.7635, 0.9246, 0.291], ["Zn", 0.4957, 0.9003, 0.8435], ["Mg", 0.852, 0.3648, 0.0303], ["Zn", 0.998, 0.2365, 0.5457], ["O", 0.2882, 0.3201, 0.8697], ["O", 0.1279, 0.2411, 0.053], ["Zn", 0.0944, 0.4624, 0.6624], ["O", 0.9909, 0.572, 0.716], ["Zn", 0.2265, 0.4873, 0.8584], ["O", 0.4471, 0.9878, 0.1419], ["O", 0.1793, 0.616, 0.9884], ["O", 0.9167, 0.1566, 0.4253], ["O", 0.6127, 0.9761, 0.3333], ["Zn", 0.2846, 0.9032, 0.7724], ["O", 0.8041, 0.4101, 0.6868], ["O", 0.8925, 0.6383, 0.3], ["O", 0.1846, 0.7385, 0.5042], ["Zn", 0.8899, 0.2785, 0.3197], ["O", 0.7639, 0.989, 0.1426], ["Zn", 0.7484, 0.1474, 0.1649], ["Mg", 0.3203, 0.1485, 0.8336], ["Mg", 0.6924, 0.0128, 0.8795], ["O", 0.3991, 0.1614, 0.6831], ["Zn", 0.8366, 0.7959, 0.4595], ["O", 0.6813, 0.2268, 0.3056], ["Zn", 0.6873, 0.6934, 0.6431], ["Zn", 0.64, 0.9485, 0.5995], ["O", 0.1702, 0.2115, 0.5477], ["O", 0.7886, 0.7342, 0.7617], ["O", 0.2185, 0.6216, 0.7567], ["O", 0.6023, 0.5083, 0.4318], ["Mg", 0.0762, 0.7037, 0.7879], ["Zn", 0.6049, 0.9469, 0.1272], ["Zn", 0.0232, 0.5674, 0.9999], ["Zn", 0.1006, 0.3735, 0.1476]]}, "structure_after_r2scan": {"lattice_angstrom": [[12.406, -0.118, 0.127], [-0.118, 12.04, -0.06], [0.127, -0.06, 11.601]], "sites_fractional": [["O", 0.8054, 0.6393, 0.5304], ["Zn", 0.5517, 0.7546, 0.0073], ["O", 0.9755, 0.4558, 0.0959], ["O", 0.6938, 0.3592, 0.0559], ["O", 0.9103, 0.896, 0.3376], ["Mg", 0.9198, 0.4449, 0.8001], ["Zn", 0.7001, 0.4834, 0.7878], ["Zn", 0.439, 0.9898, 0.3062], ["Zn", 0.5167, 0.5622, 0.8559], ["O", 0.0799, 0.417, 0.8391], ["Zn", 0.4308, 0.743, 0.2095], ["Zn", 0.1088, 0.8603, 0.5635], ["O", 0.0014, 0.3942, 0.5537], ["Mg", 0.2992, 0.697, 0.8834], ["Zn", 0.5798, 0.8223, 0.3953], ["O", 0.6301, 0.6322, 0.9497], ["O", 0.8947, 0.1701, 0.6667], ["O", 0.2077, 0.4692, 0.5521], ["Mg", 0.8283, 0.6753, 0.9239], ["O", 0.6086, 0.1555, 0.0671], ["Zn", 0.1244, 0.9896, 0.9263], ["Mg", 0.6193, 0.2706, 0.9327], ["Zn", 0.7523, 0.2532, 0.6711], ["Zn", 0.5412, 0.5236, 0.2772], ["O", 0.3687, 0.0016, 0.8895], ["O", 0.4273, 0.3813, 0.6177], ["Zn", 0.5969, 0.2961, 0.1716], ["O", 0.5748, 0.5908, 0.6958], ["O", 0.399, 0.6405, 0.5348], ["Mg", 0.9808, 0.1665, 0.0635], ["Zn", 0.3836, 0.0437, 0.5545], ["Zn", 0.0982, 0.2614, 0.8801], ["O", 0.0008, 0.8102, 0.6794], ["O", 0.4694, 0.2063, 0.8916], ["O", 0.8145, 0.5031, 0.916], ["Mg", 0.319, 0.5801, 0.0772], ["O", 0.047, 0.0035, 0.5379], ["O", 0.1723, 0.835, 0.8713], ["Zn", 0.1202, 0.4091, 0.4315], ["O", 0.8317, 0.7685, 0.077], ["O", 0.2142, 0.9887, 0.0665], ["Zn", 0.8655, 0.9211, 0.0264], ["O", 0.0, 0.0073, 0.0411], ["Zn", 0.3942, 0.2334, 0.2907], ["Zn", 0.6843, 0.5157, 0.0436], ["O", 0.8749, 0.2384, 0.1621], ["Zn", 0.106, 0.7578, 0.0165], ["Zn", 0.9452, 0.5009, 0.2605], ["O", 0.0832, 0.7965, 0.1718], ["Mg", 0.5037, 0.5182, 0.5587], ["Zn", 0.342, 0.9075, 0.0417], ["O", 0.5764, 0.7877, 0.1703], ["O", 0.1545, 0.1156, 0.8162], ["O", 0.8398, 0.9819, 0.8644], ["O", 0.5966, 0.9817, 0.7515], ["O", 0.2604, 0.9652, 0.6228], ["Zn", 0.6225, 0.1196, 0.4109], ["O", 0.2521, 0.4357, 0.1302], ["Zn", 0.3248, 0.7627, 0.4477], ["O", 0.7187, 0.7658, 0.3475], ["Zn", 0.2992, 0.3196, 0.0279], ["O", 0.7009, 0.1781, 0.8179], ["Mg", 0.1488, 0.08, 0.6466], ["O", 0.9886, 0.6876, 0.927], ["Zn", 0.8678, 0.1413, 0.8304], ["Zn", 0.2059, 0.1603, 0.3981], ["Zn", 0.5303, 0.1202, 0.7631], ["Zn", 0.093, 0.9506, 0.1715], ["O", 0.4823, 0.3644, 0.2572], ["O", 0.7979, 0.9168, 0.5781], ["Zn", 0.5084, 0.2464, 0.5867], ["O", 0.3995, 0.7872, 0.7813], ["O", 0.361, 0.1051, 0.3894], ["Zn", 0.9398, 0.7588, 0.2137], ["Zn", 0.863, 0.4658, 0.5416], ["Zn", 0.3326, 0.4397, 0.2723], ["O", 0.2746, 0.324, 0.3749], ["O", 0.0398, 0.3782, 0.3014], ["Zn", 0.8894, 0.0442, 0.5612], ["Zn", 0.4724, 0.7284, 0.6508], ["O", 0.654, 0.2562, 0.5421], ["Zn", 0.9066, 0.6798, 0.6477], ["O", 0.9328, 0.2523, 0.9247], ["Zn", 0.0023, 0.0263, 0.3726], ["O", 0.5389, 0.0544, 0.5336], ["Zn", 0.8639, 0.8785, 0.7381], ["Zn", 0.215, 0.1321, 0.1401], ["Mg", 0.4575, 0.1136, 0.0353], ["Zn", 0.7152, 0.7196, 0.178], ["Zn", 0.2528, 0.6189, 0.5989], ["O", 0.5962, 0.9065, 0.9658], ["O", 0.3797, 0.7508, 0.0418], ["O", 0.5737, 0.4041, 0.8431], ["O", 0.3541, 0.2059, 0.1268], ["Zn", 0.4332, 0.3515, 0.7954], ["O", 0.6798, 0.5632, 0.2055], ["O", 0.8226, 0.4223, 0.3835], ["O", 0.401, 0.5843, 0.2308], ["O", 0.1264, 0.0815, 0.2793], ["O", 0.5909, 0.7958, 0.5637], ["O", 0.375, 0.5471, 0.9145], ["Mg", 0.75, 0.5869, 0.3677], ["Zn", 0.29, 0.3319, 0.5537], ["O", 0.4242, 0.8328, 0.3532], ["Zn", 0.6754, 0.3593, 0.4107], ["Zn", 0.766, 0.9275, 0.2866], ["Zn", 0.4918, 0.9011, 0.8454], ["Mg", 0.8545, 0.3597, 0.0377], ["Zn", 0.9993, 0.2376, 0.5523], ["O", 0.2863, 0.3232, 0.8628], ["O", 0.127, 0.2386, 0.0547], ["Zn", 0.0959, 0.4708, 0.6704], ["O", 0.987, 0.572, 0.7167], ["Zn", 0.2329, 0.4851, 0.8567], ["O", 0.4441, 0.988, 0.1426], ["O", 0.187, 0.6169, 0.9954], ["O", 0.9209, 0.1578, 0.4263], ["O", 0.6157, 0.9768, 0.3241], ["Zn", 0.2855, 0.9054, 0.7716], ["O", 0.8019, 0.4092, 0.6877], ["O", 0.8953, 0.6376, 0.3034], ["O", 0.1891, 0.74, 0.509], ["Zn", 0.8955, 0.2813, 0.323], ["O", 0.7609, 0.9928, 0.1345], ["Zn", 0.7433, 0.1504, 0.1607], ["Mg", 0.3177, 0.153, 0.8294], ["Mg", 0.6873, 0.0159, 0.8843], ["O", 0.398, 0.163, 0.6761], ["Zn", 0.8359, 0.7951, 0.4563], ["O", 0.6729, 0.2273, 0.3032], ["Zn", 0.6899, 0.6954, 0.6458], ["Zn", 0.6405, 0.9478, 0.5964], ["O", 0.1669, 0.2142, 0.5525], ["O", 0.792, 0.7329, 0.7664], ["O", 0.2123, 0.6189, 0.7579], ["O", 0.6065, 0.5045, 0.4292], ["Mg", 0.0763, 0.7068, 0.785], ["Zn", 0.6008, 0.9523, 0.1332], ["Zn", 0.0414, 0.5487, 0.9835], ["Zn", 0.1048, 0.3757, 0.1474]]}, "run_times": ["r²SCAN and HSE06 on the channel's crystal in our DFT code (4 atoms): 11 s on 16 vCPUs (Intel Xeon).", "melt, quench and vibrations of the glass with PET-MAD, 6 runs (140 atoms): 1,102 to 3,442 s each on 4 vCPUs (AMD EPYC, Intel Xeon).", "r²SCAN relaxation of the glass in our DFT code, 6 runs (140 atoms): 348 to 850 s each on 16 vCPUs (Intel Xeon).", "levels of the glass in our DFT code, once with HSE06 and twice with dielectric-dependent PBE0, 6 runs (140 atoms): 818 to 3,682 s each on 16 vCPUs (Intel Xeon).", "melt and quench of the insulator on the channel with PET-MAD, 10 runs (327 atoms): 1,669 to 2,288 s each on 16 vCPUs (AMD EPYC).", "r²SCAN relaxation of the stack in our DFT code, 10 runs (417 atoms): 431 to 1,272 s each on 16 vCPUs (Intel Xeon)."]}